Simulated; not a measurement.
{"formula": "SmGa6", "space_group": "P4/nbm", "property": "plasma frequency and Fermi velocity", "method": {"name": "r²SCAN", "program": "Our DFT code and BoltzTraP2 26.3.1", "known_error": "In our tests on 28 metals, its plasma frequencies missed the measured ones by 13% in the median and were mostly too high, most of all in the magnets Fe and FeSn, at 1.7 and 2.6 times the measured."}, "notes": ["BoltzTraP2 interpolated the bands from 3536 irreducible k-points. The sums over the Fermi surface are at 300 K, without spin–orbit coupling. The plasma frequency is Drude's, unscreened. All electrons are taken to have one mean free path λ, which isn't calculated. Correlations that make electrons heavier are left out.", "The remaining notes are on the crystal's structure and ground state.", "Sm is calculated as trivalent, with its 4f electrons held in the core, so their moment and levels are left out. Its PAW file is pslibrary's, regenerated with an added f projector that was set by agreement with VASP."], "structure": {"origin_choice": 2, "cell": {"a": 5.973, "c": 7.562}, "sites": [["Sm", "2c", 0.75, 0.25, 0], ["Ga", "4g", 0.25, 0.25, 0.161], ["Ga", "8m", 0.0528, 0.9472, 0.3473]], "relaxed_in": "r²SCAN", "starting_structure": "a calculated one from the Materials Project"}, "values": {"plasma_frequency_eV": 4.32, "rms_fermi_velocity_1e5_m_per_s": 10.7, "resistivity_times_mean_free_path_1e-16_ohm_m2": 29.6, "lowest_plasma_frequency_eV": 2.57, "highest_plasma_frequency_eV": 4.97, "resistivity_times_mean_free_path_along_best_axis_1e-16_ohm_m2": 23.1, "resistivity_times_mean_free_path_along_worst_axis_1e-16_ohm_m2": 68.3}, "ground_state": {"method": "r²SCAN", "program": "our DFT code", "energy_above_hull_meV_per_atom": 0, "magnetic_order_without_4f_moments": "none"}, "notes_on_the_results": {"notes": ["The plasma frequency is 4.97 eV in the ab plane and 2.57 along c, with a root mean square of 4.32. On their own k-mesh, these sums have 0.12 states per eV and atom at the Fermi level.", "The resistivity times λ is 23.1 × 10⁻¹⁶ Ω m² in the ab plane and 68.3 along c, with a harmonic mean of 29.6."]}, "run_times": {"this_property": ["Our DFT code, r²SCAN single point with band energies, 12 runs (14 atoms, 192 k-points): from 14 s (bands at 39 k-points) to 2.1 min (bands at 1,768 k-points) on 16 vCPUs (AMD EPYC), summing to 7.7 min.", "BoltzTraP2, band interpolation and Boltzmann transport, 5 runs (14 atoms, 10 bands): from 13 s (39 irreducible k-points) to 21 s (1,296 irreducible k-points) on 4 vCPUs (Intel Xeon), summing to 79 s.", "BoltzTraP2, band interpolation and Boltzmann transport (14 atoms, 10 bands, 3,536 irreducible k-points): 95 s on 32 vCPUs (AMD EPYC).", "Together these used 3.0 vCPU-hours."]}}